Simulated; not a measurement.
{"formula": "NiRh4In5", "space_group": "P4/mmm", "property": "Bader charges", "method": {"name": "r²SCAN, with Bader's analysis of the density", "program": "our DFT code", "known_error": "In our tests on over 100 crystals, our DFT code's and VASP's mean charges of an element differed by 0.01 e in the median, and by about 0.3 e at most, in perchlorates, where our DFT code's match a calculation with all the electrons."}, "notes": ["Sites are numbered by element in the order of the structure's list, and are given only where an element's atoms differ by 0.05 e or more.", "A Bader charge is not an oxidation state: in a salt it's usually smaller, and in an alloy it also counts how the atoms share the space.", "Our own script averages the atoms' charges, and gives any maximum of the density on a bond between two like atoms of a non-metal or metalloid to those atoms.", "Electrons between the atoms, as in an electride, count as an atom's unless the density has a maximum there."], "values": {"mean_charges_e": {"Ni": -0.35, "Rh": -0.69, "In": 0.62}, "charges_of_unlike_sites_e": {"In1": 0.69, "In2": 0.52, "In3": 0.69}, "mean_basin_volumes_Å3": {"Ni": 13.9, "Rh": 18.0, "In": 15.2}}, "structure": {"cell": {"a": 3.162, "c": 16.193}, "sites": [["Ni", "1a", 0, 0, 0], ["Rh", "2g", 0, 0, 0.1967], ["Rh", "2g", 0, 0, 0.3991], ["In", "1d", 0.5, 0.5, 0.5], ["In", "2h", 0.5, 0.5, 0.0943], ["In", "2h", 0.5, 0.5, 0.2972]], "relaxed_in": "r²SCAN", "starting_structure": "a calculated one from the Alexandria database"}, "ground_state": {"method": "r²SCAN", "program": "our DFT code", "energy_above_hull_meV_per_atom": 26, "magnetic_order": "none"}, "run_times": {"this_property": ["Our DFT code, r²SCAN single point with Bader charges (10 atoms, 512 k-points): 33 s on 4 vCPUs (AMD EPYC)."]}}